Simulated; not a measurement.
{"formula": "ZrNiP2", "space_group": "P4/nmm", "property": "Seebeck coefficient against doping and temperature", "of": {"carriers": "electrons"}, "method": {"name": "Boltzmann equation at a constant relaxation time, on r²SCAN's bands with spin–orbit coupling", "program": "The DFT code and BoltzTraP2 26.3.1", "known_error": "In our tests on six undoped semimetals at 300 K, it had the wrong sign in four, and missed the measured coefficients by 9 to 177 μV/K. In later tests with the DFT code on ScAs and WSi₂, whose bands overlap by over 1 eV, it had the right signs, and missed their small coefficients by up to 7 μV/K. Our only test on a doped crystal whose bands overlap by over 0.1 eV in r²SCAN was Cu₃SbSe₄, which is really a semiconductor, and there it missed measured coefficients by up to 340 μV/K."}, "notes": ["Each mass is that of one parabolic band with as many electrons and the same conductivity or Seebeck coefficient. Those are of the electrons alone, and count the undoped crystal's own among them.", "The values without an axis are for grains of all orientations side by side.", "While one sign of carrier conducts, the coefficient depends on how the relaxation time changes with energy, and not on its length. The second set of values has scattering in proportion to the density of states, which in doped crystals missed measurements by more, nearly always falling short, and sometimes had the wrong sign. Among undoped semimetals it had the measured sign in CoSi, NbP, NbAs, TaAs and ScAs, but on r²SCAN's bands not in Fe₂VAl.", "Doping only moves the Fermi level in the static crystal's bands, which is crude at 10²¹ per cm³. Phonon drag and polarons are left out, and whether the crystal can be so doped or so heated isn't calculated."], "caution": "Some of these results are doubtful; see the notes after them.", "values": {"seebeck_coefficient_microvolt_per_K": null}, "structure": {"origin_choice": 2, "cell": {"a": 3.597, "c": 8.942}, "sites": [["Zr", "2c", 0.25, 0.25, 0.2695], ["Ni", "2a", 0.75, 0.25, 0], ["P", "2b", 0.75, 0.25, 0.5], ["P", "2c", 0.25, 0.25, 0.8469]], "relaxed_in": "r²SCAN", "starting_structure": "a calculated one from the Materials Project"}, "ground_state": {"method": "r²SCAN", "program": "dft", "energy_above_hull_meV_per_atom": 25, "magnetic_order": "none"}, "notes_on_the_results": {"notes": ["The interpolation misses further points by about 12 meV, which is more than our check allows. So the figures are only a guide, and aren't counted as this crystal's values.", "The undoped crystal's own electrons and holes change the coefficient by 10 μV/K or more up to 10²¹ per cm³ at 300 K, up to 10²¹ at 600 K and up to 10²¹ at 900 K, and the second set's often at heavier doping and lower temperature too. Those values hang on the overlap, and on giving electrons and holes the same relaxation time. r²SCAN can close a real gap.", "The bands have an overlap of 1.64 eV, against an overlap of 1.63 eV without spin–orbit coupling. A narrow gap or an overlap can change much with the method, and these results with it.", "Within 0.3 eV of their bottom, the conduction bands have minima at a point near k = (0.44, 0, 0) (4 valleys), at a point near k = (0.18, 0.18, 0.5) (4 valleys, 0.13 eV higher) and at a point near k = (0.37, 0, 0.5) (4 valleys, 0.28 eV higher). Here k is in the reciprocal axes of the conventional cell. Valleys with a barrier of under 15 meV between them count as one.", "BoltzTraP2 interpolated the bands from 778 k-points that symmetry leaves distinct, and misses further points in and around the overlap by about 12 meV.", "If the real crystal has a gap, even HSE06 may leave it too narrow or closed, since the structure was relaxed without one, which can move the bonds that set it.", "The undoped values hang on the overlap, and the coefficient above all on the assumption that electrons and holes have the same relaxation time.", "The highest power factor is sought among the dopings of 10¹⁷ to 10²¹ per cm³ that give the coefficient the carriers' own sign, and leave the Fermi level within 0.5 eV of the overlap. At 300 and 600 K it is still rising at one of those limits. At 300, 600 and 900 K its coefficient is under 100 μV/K in size, so the carriers' own conduction of heat would leave a poor thermoelectric."]}, "run_times": {"this_property": ["r²SCAN+SOC single point with band energies, 4 runs (8 atoms, 432 k-points): from 15 s (bands at 50 k-points) to 35 s (bands at 259 k-points) on 16 vCPUs (AMD EPYC), summing to 1.8 min.", "BoltzTraP2, band interpolation and Boltzmann transport (8 atoms, 14 bands, 778 irreducible k-points): 27 s on 4 vCPUs (AMD EPYC).", "BoltzTraP2, band interpolation and search for valleys (8 atoms, 14 bands, 778 irreducible k-points): 21 s on 4 vCPUs (AMD EPYC).", "Together these used 32 vCPU-minutes."]}}